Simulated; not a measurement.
{"fragment": "CH3CNCH3", "formula": "C3H6N", "face": "Ni₂Al₃(10-11)", "about": "Part of a network of reactions for the thermal atomic layer deposition of Ni2Al3 on itself. The slab was cut from the crystal at rev-vdW-DF2's lattice (a = 4.023, c = 4.895 Å), and is 8.5 Å thick, with its lowest 56% of atoms held and Al outermost. In rev-vdW-DF2 it had the lowest surface energy of 27 endings of 9 low-index faces that aren't polar, each in its smallest cell, at chemical potentials midway between those of the film's equilibria with its two neighbouring solids. In rev-vdW-DF2's tests of this slab with Cl, CO and an adatom, a finer k-mesh than the energies' moved an energy of adsorption by up to 0.01 eV (0.9%), a wider cell (where the site was the same) by 0.01 eV (0.9%), and more held layers by 0.04 eV (2.9%), where the percentages are of those energies' mean size.", "method": "Plane-wave PAW DFT. rev-vdW-DF2 made the structures and vibrations, from starts that learned potentials proposed, and r²SCAN+rVV10, optB88-vdW and RPBE are single points on those structures. optB88-vdW is close kin to rev-vdW-DF2, so their agreement shows little, and RPBE has no dispersion, so it binds large fragments too weakly. A star marks what is adsorbed. Each fragment is alone in its cell on a clean face, where a film that grows is crowded and rough. Energies are electronic, with no zero-point energy unless they say so. The slab is Al60Ni30, with its lowest 50 atoms held, in a cell of 1.21 nm² by 25 Å, with a dipole correction. Its k-mesh is 2×2 shifted for structures and 3×3 for energies, which are extrapolated from a Gaussian smearing of 0.2 eV. Each energy had a search for lower electronic states. rev-vdW-DF2's also tested for a magnet, and the other methods have spin only where it found one. Free molecules and solids were relaxed in rev-vdW-DF2 too, in cells and meshes of their own, and each method has one cutoff for them and the slab. Atoms count as bonded within 1.22 times the sum of their covalent radii plus 0.1 Å, and hollows of different stacking aren't told apart. Wavenumbers are with the slab held still, so by the reduced mass the stretch of a bond to one of its atoms is too low, by up to about half where that atom is much the lighter.", "search": "The learned potential PET-MAD relaxed 112 starts, which were made by docking it at random sites. It then tried 64 changes to the lowest. Another learned potential relaxed 144 more starts. DFT relaxed 2 of the proposed structures.", "known_errors": ["Against 9 binding energies of H, O and small molecules on Ru, Rh and Ir, derived from measurements, the mean absolute error was 0.33 eV (29% of the mean size) in rev-vdW-DF2, 0.49 (43%) in r²SCAN+rVV10, 0.33 (29%) in optB88-vdW and 0.29 (25%) in RPBE. In rev-vdW-DF2, all of them were too strong. RPBE's error is mostly that of NH₃ and two alkanes, which it binds too weakly or not at all. In rev-vdW-DF2, 7 differences between them of over 0.2 eV (0.61 on average) were 25% off, and 100% had the right sign. So rev-vdW-DF2 missed our pass mark (0.2 eV and 25%, with differences under 50% off and 85% right in sign). Trends between faces are barely tested. No measured case had a halogen, a precursor or a large ligand, or was on Mo or a compound.", "A random 75 early fragments were searched again, about three times as hard and from another seed. In rev-vdW-DF2 that found a state over 0.1 eV lower (3% of a mean formation energy) in 6 of them, by at most 0.8 eV. The larger ones among them had had about 50 to 65 starts on PET-MAD, where later ones have 112."], "formation_energy_eV": {"reaction": "3 CH4(g) + NH3(g) → CH3CNCH3* + 4.5 H2(g)", "rev-vdW-DF2": 1.62, "r²SCAN+rVV10": 1.93, "optB88-vdW": 1.47, "RPBE": 3.01, "range": "1.54 eV, 77% of their mean size (0.46 eV without RPBE)", "signs": "agree"}, "in_rev-vdW-DF2": {"bonded": "C to 2 Al; N to 2 Al", "bonds_to_the_slab_Å": {"C5–Al(s)": [2.02, 2.07], "N6–Al(s)": [1.95, 2.01]}, "own_bonds_Å": {"C1–C5": 1.53, "C5–N6": 1.51, "N6–C7": 1.48}, "bader_charge_e": -2.2, "bader_charges_e": {"C1": 0.02, "C5": -0.96, "N6": -1.52, "C7": 0.3}, "work_function_eV": {"clean": 3.87, "with_it": 3.6}, "largest_move_of_a_slab_atom_Å": 0.32, "wavenumbers_cm-1": "111 140 158 262 266 287 312 342 376 501 576 758 971 1006 1034 1070 1097 1152 1346 1388 1411 1430 1441 1457 2875 2903 2928 2964 2970 2988", "poses_and_their_eV_above_it_on_the_structures_mesh": [["C to 2 Al; N to 2 Al", 0.0], ["C to 1 Al; N to 1 Al", 0.13]], "structure_Å": "C1 0.00 0.00 2.71; H2 -0.29 1.06 2.62; H3 -0.88 -0.53 3.12; H4 0.80 -0.05 3.48; C5 0.44 -0.53 1.35; N6 0.84 -1.99 1.33; C7 1.18 -2.60 2.64; H8 0.34 -2.56 3.34; H9 2.05 -2.09 3.10; H10 1.46 -3.65 2.47; Al(s) -1.06 -0.12 -0.01; Al(s) 1.61 0.58 0.13; Al(s) 2.33 -2.24 0.00; Al(s) -0.34 -2.87 0.06"}, "run_times": ["a search for a fragment's poses with the learned potential PET-MAD (100 atoms): 491 s on 16 vCPUs (AMD EPYC).", "relaxations with a learned potential, and not DFT (100 atoms): 20 s on one shared H100.", "rev-vdW-DF2 relaxation of a slab, 3 runs (90 to 100 atoms): 31 to 262 s each on 16 vCPUs (AMD EPYC, Intel Xeon).", "rev-vdW-DF2 single point on a slab, with a search for lower electronic states, 3 runs (90 to 100 atoms): 43 to 650 s each on 16 vCPUs (AMD EPYC, Intel Xeon).", "r²SCAN+rVV10 single point on a slab, with a search for lower electronic states, 2 runs (90 to 100 atoms): 135 to 244 s each on 16 vCPUs (AMD EPYC, Intel Xeon).", "optB88-vdW single point on a slab, with a search for lower electronic states, 2 runs (90 to 100 atoms): 32 to 193 s each on 16 vCPUs (AMD EPYC, Intel Xeon).", "RPBE single point on a slab, with a search for lower electronic states, 2 runs (90 to 100 atoms): 42 to 113 s each on 16 vCPUs (AMD EPYC, Intel Xeon).", "rev-vdW-DF2 force constants of an adsorbate by finite differences in the DFT code, 2 runs (100 atoms): 844 to 856 s each on 16 vCPUs (Intel Xeon)."]}